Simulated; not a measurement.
{"stack_from_the_bottom_up": "Ru(0001) | WSi2(110)", "subject": "The electrical resistance and the adhesion of a clean, sharp join of two conductors, as at the floor of a via in a chip's wiring.", "series": ["Sharp joins with Ru(0001) (what changes is the other conductor, and with it the match of the lattices)", "Sharp joins with WSi2(110) (what changes is the other conductor, and with it the match of the lattices)"], "method": {"structure": "Plane-wave PAW r²SCAN in our DFT code, at 0 K, with a smooth cutoff centred on 450 eV and no spin–orbit coupling. The slab has 30 atoms and 18 Å², with vacuum beyond it and a dipole correction. Its crystals share one plane lattice, at which each bulk was relaxed along the normal. Each lead's outer planes keep that bulk's spacing, and the upper ones move as one block. The rest was relaxed with 44 k-points in the plane and 0.2 eV of Gaussian smearing, without spin.", "search": "The learned potentials PET-MAD-XS and PET-MAD proposed forms, in 405 relaxations and short anneals. Those varied each crystal's translation and twin, and the number of each lead's atoms at its face (by whole formula units), which come from or go to its bulk. 2 of 2 independent searches ended within 0.01 J/m² of PET-MAD's lowest. r²SCAN relaxed 4 forms, and the lowest that kept both leads' crystals whole is given. The faces, their terminations and orientation, and the repeat were chosen, and not searched. The interfaces were kept sharp, so mixing and reaction weren't tried.", "resistance": "Landauer transmission at zero bias between two semi-infinite perfect crystals, from plane-wave PAW DFT in our DFT code, in r²SCAN, PBEsol, LAK (the meta-GGA of Lebeda, Aschebrock and Kümmel) and PBEsol+SOC (with spin–orbit coupling), all on one structure. The junction's potential comes from a slab of 60 atoms, with about 15 Å or more of each crystal, k-points that span 38 Å or more, a Gaussian smearing of 0.1 eV and no search for lower electronic states. Each crystal's potential comes from a bulk run of its own. The plane waves fade out smoothly around 450 eV in r²SCAN, 360 eV in PBEsol, 570 eV in LAK and 360 eV in PBEsol+SOC. The conductance per area, G, is averaged over the electrons' energies at 300 K, with the atoms at rest, and is summed over 1,753 inequivalent k-points in r²SCAN, which the program refined. With G₁ and G₂ the perfect crystals' ballistic conductances, the specific resistance is 1/G − (1/G₁ + 1/G₂)/2, a formula that takes the arriving electrons' directions to be randomised. 1 fΩ m² is 10⁻¹⁵ Ω m².", "adhesion": "The work of adhesion parts two materials. A bare lead is left with a perfect, pure face, for which any atoms come from or go to its bulk. Each half keeps the stack's plane lattice, and was shaken and relaxed by r²SCAN, with no search for reconstructions. The energies are single points with 84 k-points and 0.15 eV of smearing, extrapolated to none, each with a search for lower electronic states, which tries other magnetic orders in r²SCAN only. PBEsol and RPBE use r²SCAN's structures, scaled evenly to their own mean volume of the two leads."}, "checks_and_errors": {"resistance": "This method missed its lab check. On sharp joins of 27 pairs of elemental metals, the main method differed from the resistances measured in cold, mostly sputtered multilayers by a factor of 1.8 on average, with 16 too high, and several off by over threefold. A magnet counted by a quarter of the sum of its two spins' resistances. Without the 4 pairs that mix most in those samples the mean factor was 1.6. Where two pairs' measurements differ by over 75%, it ordered them rightly 83% of the time. Through a layer of h-BN it was many orders of magnitude under the one measurement, whose transferred sheet may not have been in clean contact. We found no usable measurement for a conducting liner, a residue or a compound's join. As a second code, SIESTA with TBtrans repeated 88 of our smaller junctions in PBEsol, on the same structures and by the same formula. Of those, 53 had a liner or residue, and 81 were drawn at random. It gave no result on 2 more. It hadn't finished 2 more. Our DFT code's whole resistance differed from SIESTA's by a median 1.9%, and by at most 17%.", "adhesion": "Works of adhesion missed our lab check, on 12 similar pairs, nearly all with Cu. Clean cells at 0 K differed from the measurements, most of which were made hot, by 99% of their size on average (10 too high).", "our_tests_of_these_stacks": "In 12 stacks, longer leads with refined k-points moved the resistance by under 4%, but by 9% through graphene. In eight, denser k-points moved the work by under 1%. Relaxing 4 Å more of each lead moved the work by up to 3%, and the resistance by up to 4% in six joins and by 5, 9 and 21% through three crystalline films. In 12 joins drawn at random, a search of twice the effort from another seed found a form over 0.01 J/m² lower once, by 0.02 J/m². Another orientation can change both values far more. ", "limits": "A real join is often rough, mixed or contaminated. A small repeat has no widely spaced misfit dislocations, and fixes the crystals' orientation and strain."}, "layers_in_r²SCAN": {"lower Ru": {"crystal": "hcp", "surface_cells": 3, "principal_strains_in_the_plane_percent": [-1.5, -1.9], "strain_along_the_normal_percent": 0.9}, "upper WSi2": {"crystal": "C11b", "surface_cells": 1, "principal_strains_in_the_plane_percent": [2.0, 1.6], "strain_along_the_normal_percent": -0.6, "least_angle_between_its_closest_rows_and_those_of_the_crystal_below_deg": 0}, "atoms_added_to_the_lower_and_the_upper_lead's_perfect_face": [0, 0]}, "resistance": {"by_method": {"r²SCAN": {"specific_resistance_fOhm_m2": 13.3, "conductance_per_fOhm_m2": 0.05767, "perfect_crystal's_ballistic_conductance_per_fOhm_m2": {"lower Ru": 1.72, "upper WSi2": 0.133}, "percent_of_channels_reflected": {"lower Ru": 96.7, "upper WSi2": 56.6}, "percent_that_must_reflect_for_want_of_a_channel_at_the_same_wavevector_of_this_cell": {"lower Ru": 92.0, "upper WSi2": 0.0}, "program's_estimate_of_the_k_sum's_error_in_the_conductance_percent": 1.0}, "PBEsol": {"specific_resistance_fOhm_m2": 13.0, "conductance_per_fOhm_m2": 0.05954, "perfect_crystal's_ballistic_conductance_per_fOhm_m2": {"lower Ru": 1.71, "upper WSi2": 0.144}, "percent_of_channels_reflected": {"lower Ru": 96.5, "upper WSi2": 58.8}, "percent_that_must_reflect_for_want_of_a_channel_at_the_same_wavevector_of_this_cell": {"lower Ru": 92.0, "upper WSi2": 0.0}, "program's_estimate_of_the_k_sum's_error_in_the_conductance_percent": 0.9}, "LAK": {"specific_resistance_fOhm_m2": 13.3, "conductance_per_fOhm_m2": 0.05728, "perfect_crystal's_ballistic_conductance_per_fOhm_m2": {"lower Ru": 1.73, "upper WSi2": 0.13}, "percent_of_channels_reflected": {"lower Ru": 96.7, "upper WSi2": 55.8}, "percent_that_must_reflect_for_want_of_a_channel_at_the_same_wavevector_of_this_cell": {"lower Ru": 93.0, "upper WSi2": 0.0}, "program's_estimate_of_the_k_sum's_error_in_the_conductance_percent": 0.8}, "PBEsol+SOC": {"specific_resistance_fOhm_m2": 14.3, "conductance_per_fOhm_m2": 0.0551, "perfect_crystal's_ballistic_conductance_per_fOhm_m2": {"lower Ru": 1.7, "upper WSi2": 0.139}, "percent_of_channels_reflected": {"lower Ru": 96.8, "upper WSi2": 60.3}, "percent_that_must_reflect_for_want_of_a_channel_at_the_same_wavevector_of_this_cell": {"lower Ru": 92.0, "upper WSi2": 1.0}, "program's_estimate_of_the_k_sum's_error_in_the_conductance_percent": 0.8}}, "range_across_methods_as_percent_of_their_mean": 9.0, "what_it_adds_to_a_via_of_10_by_10_nm_in_r²SCAN_ohm": 133, "specific_resistance_if_the_join_scattered_every_electron_at_random_from_r²SCAN's_leads_fOhm_m2": 4.06}, "adhesion": {"lower Ru | upper WSi2": {"work_of_adhesion_J_m2": {"r²SCAN": 4.95, "PBEsol": 5.23, "RPBE": 4.27}, "work_functions_of_the_parted_faces_in_r²SCAN_eV": {"lower half": 5.03, "upper half": 4.26}}}, "with_copper_for_comparison": {"Cu(111) | Ru(0001)": {"specific_resistance_fOhm_m2": {"r²SCAN": 1.05, "PBEsol": 1.06, "LAK": 1.04}, "work_of_adhesion_J_m2": {"r²SCAN": 3.33, "PBEsol": 3.56, "RPBE": 2.57}}, "Cu(111) | WSi2(110)": {"specific_resistance_fOhm_m2": {"r²SCAN": 11.6, "PBEsol": 10.9, "LAK": 11.8, "PBEsol+SOC": 11.1}, "work_of_adhesion_J_m2": {"r²SCAN": 3.0, "PBEsol": 3.28, "RPBE": 2.36}}}, "bonds_and_charges_in_r²SCAN": {"lower Ru | upper WSi2": {"spacing_of_the_two_first_layers_A": 2.16, "their_ranges_of_heights_A": [0.39, 0.08], "pairs_of_the_two_materials": {"Ru-Si": {"shortest_A": 2.35, "within_3.07_A": {"per_nm2": 21.8, "mean_A": 2.47}}, "Ru-W": {"shortest_A": 2.69, "within_3.48_A": {"per_nm2": 21.8, "mean_A": 2.85}}}, "atoms_at_the_interface": {"lower Ru": {"Ru": {"atoms": 3, "mean_bader_charge_e": -0.23}}, "upper WSi2": {"W": {"atoms": 1, "mean_bader_charge_e": 0.33}, "Si": {"atoms": 2, "mean_bader_charge_e": 0.17}}}}, "the leads' deeper relaxed planes": {"lower Ru": {"Ru": {"atoms": 6, "mean_bader_charge_e": 0.0}}, "upper WSi2": {"W": {"atoms": 2, "mean_bader_charge_e": 0.17}, "Si": {"atoms": 4, "mean_bader_charge_e": -0.08}}}, "net_bader_charge_e_per_nm2": {"lower Ru": -3.7, "upper WSi2": 3.7}}, "notes": ["In r²SCAN, PBEsol, LAK and PBEsol+SOC: a crystal has few channels. "], "structure": {"about": "The relaxed slab. Its first 6 atoms and its next 6 are perfect crystal, which the lower and the upper lead continue.", "cell_A": [[4.6129, 0.0, 0.0], [-2.3064, 3.9791, 0.0], [0.0, 0.0, 33.0]], "atoms_A": [["Ru", -0.001, 0.0, 8.651], ["Ru", -0.001, 2.653, 8.651], ["Ru", 2.306, 1.326, 8.651], ["Ru", -1.537, 2.653, 6.5], ["Ru", 0.77, 1.326, 6.5], ["Ru", 3.076, 0.0, 6.5], ["W", 1.925, 0.667, 24.064], ["Si", 1.925, 3.337, 24.064], ["Si", -0.381, 1.976, 24.064], ["W", -0.381, 0.667, 26.322], ["Si", -0.381, 3.337, 26.322], ["Si", 1.925, 1.976, 26.322], ["Ru", -1.549, 2.665, 15.403], ["Ru", 0.749, 1.336, 15.017], ["Ru", 3.084, 0.021, 15.016], ["Ru", -2.299, 3.97, 12.941], ["Ru", 0.004, 2.642, 12.932], ["Ru", 2.316, 1.319, 12.942], ["Ru", -1.532, 2.649, 10.817], ["Ru", 0.775, 1.328, 10.777], ["Ru", 3.077, -0.002, 10.778], ["W", -0.389, 0.674, 17.36], ["Si", -0.299, 3.343, 17.278], ["Si", 1.828, 1.98, 17.282], ["W", 1.92, 0.672, 19.555], ["Si", 1.924, 3.331, 19.549], ["Si", -0.39, 1.989, 19.549], ["W", -0.384, 0.668, 21.813], ["Si", -0.383, 3.338, 21.811], ["Si", 1.922, 1.979, 21.811]]}, "run_times": ["r²SCAN relaxation of a bulk crystal, in our DFT code (2 atoms): 7 s on 8 vCPUs (AMD EPYC).", "r²SCAN relaxation of a bulk crystal, in our DFT code (3 atoms): 17 s on 16 vCPUs (AMD EPYC).", "r²SCAN relaxation of the bulk crystals on their common plane lattice, in our DFT code (3 atoms): 58 s on 16 vCPUs (AMD EPYC).", "search for the stack's forms with the learned potentials PET-MAD-XS and PET-MAD, 2 runs (30 atoms): 158 to 220 s each on 16 vCPUs (AMD EPYC).", "r²SCAN relaxation of the stack, in our DFT code, 4 runs (30 atoms): 75 to 119 s each on 16 vCPUs (AMD EPYC).", "r²SCAN single point, in our DFT code, 3 runs (15 to 30 atoms): 90 to 368 s each on 16 vCPUs (AMD EPYC).", "r²SCAN relaxation of one of the parted halves, in our DFT code, 2 runs (15 atoms): 20 to 26 s each on 16 vCPUs (AMD EPYC).", "PBEsol relaxation of a bulk crystal, in our DFT code (2 atoms): 10 s on 8 vCPUs (AMD EPYC).", "PBEsol relaxation of a bulk crystal, in our DFT code (3 atoms): 21 s on 16 vCPUs (AMD EPYC).", "PBEsol single point, in our DFT code, 3 runs (15 to 30 atoms): 35 to 175 s each on 16 vCPUs (AMD EPYC).", "RPBE relaxation of a bulk crystal, in our DFT code (2 atoms): 7 s on 8 vCPUs (AMD EPYC).", "RPBE relaxation of a bulk crystal, in our DFT code (3 atoms): 21 s on 16 vCPUs (AMD EPYC).", "RPBE single point, in our DFT code, 3 runs (15 to 30 atoms): 53 to 165 s each on 16 vCPUs (AMD EPYC).", "r²SCAN transmission in our DFT code, 2 runs (60 atoms): 445 to 1,129 s each on 16 vCPUs (AMD EPYC).", "PBEsol transmission in our DFT code, 2 runs (60 atoms): 361 to 1,336 s each on 16 vCPUs (AMD EPYC).", "LAK transmission in our DFT code, 2 runs (60 atoms): 726 to 2,212 s each on 16 vCPUs (AMD EPYC).", "PBEsol+SOC transmission in our DFT code, 2 runs (60 atoms): 85 to 328 s each on one H200."]}